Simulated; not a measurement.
{"formula": "TlPHS3", "space_group": "C2/m", "property": "refractive index and optical absorption", "method": {"name": "r²SCAN by independent particles, moved to HSE06's gap, without excitons, local fields, phonons or spin–orbit coupling", "program": "dft", "known_error": "In our tests on 54 crystals with direct gaps over 1.2 eV, it missed the refractive index measured below the gap by 3% on average, while Abbe numbers were about a quarter too high, and absorption near the edge was often only half the measured."}, "notes": ["Local fields, which are strong in a molecule or a molecular ion, would lower the index most along its bonds, and can halve the birefringence. If p, d or f levels of Tl form a band edge, spin–orbit coupling mixes them, which can brighten a weak or forbidden transition, though not one that parity forbids, and can shrink the spread between polarisations.", "The onsets share the error of HSE06's gap. In our tests on 150 semiconductors to which it gave 1 to 4 eV, HSE06 missed the measured gap by 0.3 eV on average, and was up to about 1 eV too narrow in ionic ones.", "The remaining notes are on the crystal's structure and ground state.", "The gap in r²SCAN is typically 20 to 30% too narrow, by our tests."], "structure": {"cell": {"a": 12.066, "b": 7.003, "c": 6.613, "beta": 105.9}, "sites": [["Tl", "4i", 0.2075, 0, 0.7043], ["P", "4i", 0.4722, 0, 0.3224], ["H", "4g", 0, 0.2699, 0], ["S", "4i", 0.3016, 0, 0.2188], ["S", "8j", 0.0512, 0.2578, 0.2563]], "relaxed_in": "r²SCAN", "starting_structure": "a calculated one from the Alexandria database"}, "values": {"refractive_index_at_long_wavelengths": 2.37, "electronic_permittivity": 5.63, "refractive_index_at_589_nm": 2.49, "refractive_index_at_589_nm_by_polarisation": {"along b": 2.39, "at 17° from a": 2.46, "at 33° from c": 2.63}, "birefringence_at_long_wavelengths": 0.199, "birefringence_at_589_nm": 0.245, "abbe_number": 15, "onset_of_direct_absorption_at_1_per_μm_eV": 3.54, "onset_above_band_gap_eV": 0.5, "onset_of_direct_absorption_at_10_per_μm_eV": 4.2, "direct_absorption_at_589_nm_per_μm": 0, "efficiency_of_an_ideal_solar_cell_0.5_μm_thick_by_direct_absorption_percent": 1.0}, "ground_state": {"method": "r²SCAN", "program": "dft", "energy_above_hull_meV_per_atom": 9, "magnetic_order": "none"}, "notes_on_the_results": {"notes": ["Every transition is moved up by 0.71 eV, which makes the least direct gap 3.25 eV, as in HSE06. The band gap in HSE06 is 3.04 eV, and without phonons nothing is absorbed between the two.", "The transition across r²SCAN's least direct gap, at Γ, is forbidden or nearly so: its Kane energy 2|p|²/m is under 0.01 eV. The first transition at that point whose mean Kane energy is 1 eV or more lies 1.18 eV higher.", "Some polarisation reaches 1 per μm at 3.45 eV, and at 3.78 eV all of them do, a spread of 0.33 eV. The first polarisation lies along c and the last along b, 90° apart.", "Up to 10 eV, the mean ε₂, smoothed by 0.1 eV, has a peak of 12 at 5.6 eV.", "Sunlight (AM1.5G) offers 1.6 mA/cm² above the band gap of 3.04 eV, of which a film 500 nm thick on a mirror, with no reflection at its front, absorbs 0.4 by direct transitions. With only the radiative loss of a perfect absorber with that gap, a film's efficiency would be 1.0%."]}, "run_times": {"this_property": ["HSE06 single point with band energies (12 atoms, 48 k-points, bands at 4 k-points): 7 s on 16 vCPUs (AMD EPYC).", "r²SCAN single point with independent-particle optics (12 atoms, 64 k-points, 88 bands, k·p interpolation between the k-points): 32 s on 4 vCPUs (AMD EPYC).", "r²SCAN single point with independent-particle optics (12 atoms, 64 k-points, 1 k-point for the optics, 24 empty bands): 11 s on 4 vCPUs (AMD EPYC).", "Together these used 4.7 vCPU-minutes."]}}